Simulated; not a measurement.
{"formula": "Y3MnAlS7", "space_group": "P6_3", "property": "electronic permittivity and Born charges", "method": {"name": "HSE06 perturbation theory, with the ions held, on the structure from r²SCAN, in its magnetic order", "program": "dft", "known_error": "In our tests of HSE06 on 15 magnetic insulators, beside four in which it gave no value or didn't finish, the electronic permittivity was typically 6% from the measured one, and no crystal's mean error was much over 10%, except in two compounds of Eu, whose values were 20 and 51% too high."}, "notes": ["The indices and the reflectance, at normal incidence, hold well below the gap and above the vibrations, and the polarisability is by Clausius and Mossotti's relation. A single permittivity is a mean over directions, and the single index and the reflectance follow from the mean electronic permittivity. The principal indices are listed lowest first, and the birefringence is their spread.", "Tensors have x along a and y in the plane of a and b, and a Born tensor is that of the atom at its site's listed position, with a row for each direction of the field. An element's sites are numbered in the structure's order.", "The structure's stability wasn't tested in HSE06.", "The remaining notes are on the crystal's structure and ground state.", "r²SCAN can choose the wrong magnetic order, or give one to a crystal that really has none."], "caution": "Some of these results are doubtful; see the notes after them.", "structure": {"cell": {"a": 9.683, "c": 6.148}, "sites": [["Y", "6c", 0.1514, 0.3799, 0], ["Mn", "2a", 0, 0, 0.3217], ["Al", "2b", "1/3", "2/3", 0.4241], ["S", "2b", "1/3", "2/3", 0.7875], ["S", "6c", 0.0934, 0.5733, 0.2679], ["S", "6c", 0.1043, 0.2425, 0.5876]], "relaxed_in": "r²SCAN", "starting_structure": "a calculated one from the Materials Project"}, "values": {"electronic_permittivity": 6.24, "refractive_index": 2.5, "principal_refractive_indices": [2.486, 2.486, 2.522], "birefringence": 0.036, "reflectance_below_the_gap": 0.183, "electronic_polarisability_Å3_per_formula_unit": 37.9, "electronic_permittivity_tensor": [[6.18, 0, 0], [0, 6.18, 0], [0, 0, 6.36]], "born_charges_e": [{"site": "Y", "mean": 3.96, "tensor": [[3.46, -0.12, 0.18], [-0.02, 4.71, 0.5], [0.18, 0.05, 3.72]]}, {"site": "Mn", "mean": 2.22, "tensor": [[1.93, -0.01, 0], [0.01, 1.93, 0], [0, 0, 2.8]]}, {"site": "Al", "mean": 2.63, "tensor": [[2.44, 0.05, 0], [-0.05, 2.44, 0], [0, 0, 3.02]]}, {"site": "S1", "mean": -2.31, "tensor": [[-2.16, -0.03, 0], [0.03, -2.16, 0], [0, 0, -2.62]]}, {"site": "S2", "mean": -2.28, "tensor": [[-2.48, 0.21, 0.23], [0.22, -2.33, -0.11], [0.37, -0.13, -2.03]]}, {"site": "S3", "mean": -2.53, "tensor": [[-2.58, -0.03, 0.16], [-0.13, -2.25, -0.46], [0.09, -0.22, -2.77]]}]}, "ground_state": {"method": "r²SCAN", "program": "dft", "energy_above_hull_meV_per_atom": 12, "magnetic_order": "antiferromagnetic"}, "notes_on_the_results": {"notes": ["The field's k-mesh was a little too coarse. So HSE06's response is corrected by half of the change that PBEsol+U shows from that mesh to a converged one, since HSE06's electronic permittivity changed by about that share in our tests. Uncorrected, the mean electronic permittivity is 6.14.", "The remaining notes are on the crystal's structure and ground state.", "Without a U, the gap in r²SCAN of a compound with moments on an open d shell can be several times too narrow."]}, "run_times": {"this_property": ["HSE06 single point (24 atoms, 12 k-points, spin-polarised): 55 s on 16 vCPUs (AMD EPYC).", "HSE06 DFPT permittivity and Born charges with their ground state (24 atoms, 12 k-points, spin-polarised): 18 min on 32 vCPUs (AMD EPYC).", "PBEsol+U single point (24 atoms, 36 k-points, spin-polarised): 29 s on 4 vCPUs (AMD EPYC).", "PBEsol+U single point (24 atoms, 96 k-points, spin-polarised): 19 s on 16 vCPUs (AMD EPYC).", "PBEsol+U single point with band energies, 3 runs (24 atoms, 96 k-points, spin-polarised): from 42 s (bands at 61 k-points) to 60 s (bands at 72 k-points) on 16 vCPUs (AMD EPYC), summing to 2.6 min.", "PBEsol+U DFPT permittivity and Born charges with their ground state (24 atoms, 12 k-points, spin-polarised): 75 s on 16 vCPUs (AMD EPYC).", "PBEsol+U DFPT permittivity and Born charges with their ground state (24 atoms, 45 k-points, 288-point k-mesh for the field's response in a reduced basis, spin-polarised): 8.1 min on 32 vCPUs (AMD EPYC).", "Together these used 15 vCPU-hours."]}}